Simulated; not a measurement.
{"formula": "Rb3CoO2", "space_group": "Pnma", "property": "altermagnetism and spin splitting", "method": {"name": "r²SCAN", "program": "dft", "known_error": "Its classing of a given order agreed with a second analysis for all 137 antiferromagnets in our tests, so it is as sure as the calculated order and structure."}, "notes": ["In the calculated order, spins are opposed in all of the Co–Co pairs at 5.40 Å and in none at 5.89 Å. The real crystal's pattern can be another.", "The remaining notes are on the crystal's structure and ground state.", "r²SCAN can choose the wrong magnetic order, or give one to a crystal that really has none."], "caution": "The crystal's structure or ground state is in some doubt; see the notes after the results.", "values": {"is_altermagnet": false, "largest_spin_moment_within_a_sphere_μB": 1.67, "best_other_order_less_best_altermagnet_meV_per_magnetic_atom": -2.3}, "structure": {"cell": {"a": 12.318, "b": 7.671, "c": 6.193}, "sites": [["Rb", "4c", 0.1022, 0.25, 0.2227], ["Rb", "8d", 0.1367, 0.0007, 0.6848], ["Co", "4c", 0.3808, 0.25, 0.6952], ["O", "4c", 0.2851, 0.25, 0.4862], ["O", "4c", 0.4703, 0.25, 0.9139]], "relaxed_in": "r²SCAN", "starting_structure": "a measured one from the Crystallography Open Database"}, "ground_state": {"method": "r²SCAN", "program": "dft", "energy_above_hull_meV_per_atom": 0, "magnetic_order": "antiferromagnetic"}, "notes_on_the_results": {"notes": ["It isn't an altermagnet, since an inversion takes one spin's atoms to the other's, which makes the two spins' bands the same at every k-point. Of the orders that were searched, the best altermagnet lies 2.3 meV per Co higher. That compares the best order of each sort on the structure and k-points of the search's rougher runs, and so leaves out what each gains by relaxing.", "The remaining notes are on the crystal's structure and ground state.", "Without a U, the gap in r²SCAN of a compound with moments on an open d shell can be several times too narrow."]}}